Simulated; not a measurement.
{"formula": "BaZn3Al2", "space_group": "Cmcm", "property": "relaxed structure and formation energy", "method": {"name": "r²SCAN", "program": "dft", "known_error": "On alloys and other crystals with few anions or none in our tests, it missed measured formation enthalpies by 0.05 eV per atom and volumes by 1.5% on average. Its competing phases and elements may have used one too. Put on one zero, their energies agreed within 0.13 meV per atom in nine of ten, but about one magnetic run in fifty ended in another state."}, "notes": ["A learned potential took the relaxation's first steps, and DFT finished it. No distortion of lower symmetry was looked for, except any that an order of spins or orbitals brings, so the crystal may be unstable against one.", "The hull is built from a list of measured and predicted phases of these elements, in the same method. Most of those were relaxed by a learned potential and then loosely by DFT, which in a few left the potential's cell as it was.", "The states at the Fermi level are averaged over about 0.1 eV.", "A label such as Zn1 counts that element's sites, in the structure's order.", "The formation energy is relative to bcc Ba, hcp Zn and fcc Al.", "Our list of phases has no other structure of this formula, so none was compared."], "values": {"formation_energy_eV_per_atom": -0.248, "energy_above_hull_meV_per_atom": 23, "cohesive_energy_eV_per_atom": 2.52, "band_gap_eV": 0.0, "states_at_fermi_level_per_eV_per_atom": 0.28, "unenhanced_sommerfeld_coefficient_mJ_per_K2_per_mol_of_atoms": 0.67, "density_g_per_cm3": 5.23, "volume_Å3_per_atom": 20.49, "magnetic_order": "none", "dimensions_of_bonding": 3, "is_polar": false, "nearest_neighbours_Å": {"Zn–Zn": 2.58, "Zn–Al": 2.59, "Ba–Zn": 3.43}, "neighbours": {"Ba": "11 Zn at 3.43 to 3.79 Å, 8 Al (4 at 3.73 and 4 at 3.82 Å) and 2 Ba at 3.86 Å", "Zn1": "4 Zn (2 at 2.58 and 2 at 3.07 Å), 4 Al at 2.69 Å and 3 Ba (2 at 3.45 and 1 at 3.51 Å)", "Zn2": "3 Zn (1 at 2.58 and 2 at 3.09 Å), 4 Al (2 at 2.59 and 2 at 2.70 Å) and 4 Ba (2 at 3.43, 1 at 3.52 and 1 at 3.79 Å)", "Al": "6 Zn (2 at 2.59, 2 at 2.69 and 2 at 2.70 Å), 2 Al at 2.73 Å and 4 Ba (2 at 3.73 and 2 at 3.82 Å)"}, "lowest_mixture_of_other_formulas": [{"formula": "BaZnAl3", "space_group": "I4mm", "share_of_atoms": 0.513, "formation_energy_eV_per_atom": -0.29, "structure_is_by_analogy": true}, {"formula": "Ba2Zn9Al", "space_group": "C2", "share_of_atoms": 0.308, "formation_energy_eV_per_atom": -0.272, "structure_is_from": "our own calculations"}, {"formula": "BaZn13", "space_group": "Fm-3c", "share_of_atoms": 0.179, "formation_energy_eV_per_atom": -0.216, "structure_is_from": "the Materials Project"}], "energy_above_that_mixture_meV_per_atom": 23}, "structure": {"cell": {"a": 10.789, "b": 8.34, "c": 5.466}, "sites": [["Ba", "4c", 0, 0.163, 0.25], ["Zn", "4c", 0, 0.584, 0.25], ["Zn", "8g", 0.1863, 0.7778, 0.25], ["Al", "8e", 0.2956, 0, 0]], "relaxed_in": "r²SCAN", "before_relaxation": {"source": "a calculated one from the Alexandria database", "space_group": "Cmcm", "cell": {"a": 10.783, "b": 8.461, "c": 5.593}, "sites": [["Ba", "4c", 0, 0.1691, 0.25], ["Zn", "4c", 0, 0.5808, 0.25], ["Zn", "8g", 0.1833, 0.7806, 0.25], ["Al", "8e", 0.2948, 0, 0]]}}, "notes_on_the_results": {"notes": ["The relaxed crystal is itself among the listed phases, one from Alexandria.", "No lower state came from starting with parallel spins.", "Its electrons could fill whole bands, but these overlap the next by at least 0.73 eV."]}, "run_times": {"relaxation_and_ground_state": ["The learned potential PET-MAD, first guess at the structure, which DFT may not use (12 atoms): 12 s on 4 vCPUs (AMD EPYC).", "r²SCAN single point, 5 runs (12 atoms): from 12 s (360 k-points) to 25 s (175 k-points, spin-polarised, light settings) on 4 vCPUs, summing to 83 s.", "r²SCAN relaxation (12 atoms, 180 k-points, 5 steps): 12 s on 4 vCPUs (AMD EPYC 9R45).", "r²SCAN relaxation (12 atoms, 360 k-points, 3 steps): 7 s on 16 vCPUs (AMD EPYC).", "r²SCAN single point with band energies (12 atoms, 192 k-points, bands at 171 k-points): 49 s on 4 vCPUs (Intel Xeon Platinum 8488C).", "Together these used 12 vCPU-minutes."]}}